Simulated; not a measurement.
{"property": "adsorption energy", "adsorbate": "GeH4", "adsorbate_name": "germane", "adsorbate_formula": "H4Ge", "surface": "Ru(0001), with a full layer of H in fcc hollows", "series": ["Adsorption of the hydrides of Ge, As, Se and Br on Ru(0001), with a full layer of H in fcc hollows, changing the element", "Adsorption of the compounds MH4 on Ru(0001), with a full layer of H in fcc hollows, changing the central atom M", "Adsorption of GeH4 on Ru(0001), changing how the surface is ended"], "definition": "The energy of the slab with one adsorbate, less those of the relaxed clean slab and the free adsorbate, so that a negative one means binding. It has no zero-point, thermal or spin–orbit term.", "method": "Plane-wave PAW DFT, with a dipole correction and Gaussian smearing of 0.2 eV, extrapolated to none. r²SCAN+rVV10 relaxed the slabs at a cutoff of 570 eV with a shifted 2×2 mesh, and their energies are single points with a shifted 3×3 mesh. rev-vdW-DF2 and vdW-DF2 each relaxed the lowest structure and its references again, with no search of its own (so a looser form may be lower in it) and with the slab scaled to its own lattice, at 510 eV (570 for vdW-DF2). The free adsorbate is in a box, at Γ with 0.01 eV of smearing. The DFT code's cutoffs are the middle of a smooth edge, and its single points have its search for lower electronic states. The slab's runs have no spin.", "slab": "The slab was cut from the bulk crystal, with 4 atomic layers. The lowest 2 are held at the bulk's places. Its cell has 64 Ru and 16 H, and one adsorbate on one side, which is 0.99 per nm².", "search": "The learned potential PET-MAD with D3 and another learned potential proposed poses from 208 starts and 48 further moves. DFT took a few steps in 10 trials, and went on to relax 4. The search was for the whole molecule, and didn't look for its reactions, whose products may lie much lower. Starts were put in contact, so a barrier may lie between the gas and a structure here.", "known_errors": "This sort of face wasn't checked against measurements. On others r²SCAN+rVV10 mostly bound small adsorbates too strongly, with mean errors of 23% for atoms, radicals and CO on bare metals, 31% for other molecules there and 41% on bare conducting compounds. Against the RPA on its own structures, on Cu, Ru, Mo and TiN, r²SCAN+rVV10 bound molecules more strongly by 0.42 eV on average (44%, in 38 cases), and atoms and radicals by 0.45 eV (12%, in 17). rev-vdW-DF2 did so by 21% and 13%. In 70 random cases, two searches that were at least as thorough as this one differed by over 0.05 eV in five (by up to 1.2 eV, or about 50%), and in a sixth only one of them found a minimum with the molecule whole. So a lower structure is missed in a few per cent or more. In 25 cases, 1.3 to 2 times the area moved the energy by 0.02 eV on average (1%), and 0.19 at most. On ten metallic faces two more held layers moved CO's and O's energies by 0.06 eV on average (2%), and by 0.13 at most.", "adsorption_energy_eV": {"r²SCAN+rVV10": -0.23, "rev-vdW-DF2": -0.2, "vdW-DF2": -0.2}, "agreement": "The 3 functionals agree on the sign. They span 0.03 eV, or 13% of r²SCAN+rVV10's value.", "in_r²SCAN+rVV10": {"geometry": {"about": "A bond here is a distance within 0.4 Å of the sum of two covalent radii, or 0.3 Å with H.", "binding": "No atom of it is within bonding distance of the surface, and it has no ordinary hydrogen bond.", "pair_that_comes_nearest_to_a_bond_ang": {"adsorbate Ge to surface Ru": 4.32}, "height_of_its_lowest_Ge_over_the_outermost_Ru_ang": 4.03, "its_most_changed_bonds_free_and_adsorbed_ang": {"Ge–H": [[1.519, 1.522], [1.519, 1.522], [1.519, 1.522], [1.52, 1.522]]}, "largest_move_in_the_slab_but_for_H_ang": {"Ru": 0.0}, "shortest_distance_to_its_periodic_images_ang": 8.31}, "parts_of_the_energy_eV": {"straining_the_slab": 0.0, "straining_the_adsorbate": 0.0, "joining_the_two_in_those_shapes": -0.23}, "rVV10's_term_within_the_whole_eV": -0.17, "bader_charges_e": {"net_on_the_adsorbate's_atoms": 0.0}, "dipole_of_the_free_adsorbate_debye": 0.0, "work_function_clean_and_covered_eV": [5.08, 5.03], "d_band_centre_of_the_clean_site_from_the_fermi_level_eV": {"Ru": -1.82}, "vibrations": {"about": "Harmonic and unscaled. The slab is fixed. Modes against the surface are rough, and those under 100 cm⁻¹ aren't listed.", "free_per_cm": [2177, 2176, 2176, 2163, 942, 941, 822, 820, 820], "adsorbed_per_cm": [2165, 2158, 2158, 2146, 930, 929, 813, 813, 808, 133, 132], "change_of_zero_point_energy_on_adsorption_eV": 0.02}, "structure": {"about": "In Å, from the slab's nearest atom, with z along the outward normal.", "cell_ang": [[10.788, 0.0, 0.0], [-5.394, 9.343, 0.0], [0.0, 0.0, 24.0]], "adsorbate": ["Ge 0.00 1.56 3.00", "H 1.24 0.84 2.49", "H 0.00 2.99 2.49", "H 0.00 1.56 4.52", "H -1.24 0.84 2.49"], "nearest_atoms_of_the_slab": ["H 0.00 0.00 0.00", "H 1.35 2.35 0.00", "H -1.35 2.35 0.00", "H 2.70 0.00 0.01", "H -2.70 0.00 0.01", "H 0.00 4.68 0.01", "Ru 1.35 0.79 -1.03", "Ru -1.35 0.79 -1.03", "Ru 0.00 3.12 -1.03", "H 1.35 -2.33 0.01"]}}, "as_the_other_functionals_relaxed_it": {"rev-vdW-DF2": {"lattice_longer_by_percent": 0.5, "distance_from_its_Ge_to_Ru_ang": 4.42}, "vdW-DF2": {"lattice_longer_by_percent": 3.6, "distance_from_its_Ge_to_Ru_ang": 4.51}}, "orbital_levels_from_the_vacuum_eV": {"about": "An empty level within 1.2 eV of the vacuum is left out.", "r²SCAN+rVV10": {"free_adsorbate": {"highest_filled": -8.66}}}, "runs_below": "They are those on the slab with its adsorbate, and any that ran out of memory. The references' had like inputs, and are left out with their warnings. The first steps were stopped after six on purpose, which the DFT code can call a failure.", "run_times": ["relaxations with a learned potential, and not DFT (85 atoms): 18 s on one shared H100.", "search for poses with the learned potential PET-MAD-S 1.6.0 and D3 (85 atoms): 831 s on 16 vCPUs (Intel Xeon).", "r²SCAN+rVV10 first steps from several poses in the DFT code, 3 runs (85 atoms): 285 to 675 s each on 8 vCPUs (AMD EPYC).", "r²SCAN+rVV10 relaxation, 2 runs (85 atoms): 234 to 852 s each on 8 vCPUs (AMD EPYC, Intel Xeon).", "r²SCAN+rVV10 forces at displaced structures, for vibrations, in the DFT code (85 atoms): 1,535 s on 8 vCPUs (AMD EPYC).", "r²SCAN+rVV10 single point, 2 runs (85 atoms): 374 to 1,035 s each on 8 vCPUs (AMD EPYC, Intel Xeon).", "rev-vdW-DF2 relaxation (85 atoms): 309 s on 8 vCPUs (Intel Xeon).", "rev-vdW-DF2 single point (85 atoms): 162 s on 8 vCPUs (Intel Xeon).", "vdW-DF2 relaxation (85 atoms): 394 s on 8 vCPUs (Intel Xeon).", "vdW-DF2 single point (85 atoms): 99 s on 8 vCPUs (Intel Xeon)."]}